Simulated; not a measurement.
{"formula": "MnPd3Pt3", "space_group": "R-3", "property": "magnetic ground state among collinear orders", "method": {"name": "r²SCAN", "program": "dft", "known_error": "On metals of V to Ni other than oxides and halides in our tests, it told rightly whether a magnet has a net moment or is an antiferromagnet in 82 of 96, made strong magnets' net moments 14% too large on average, and gave moments to 13 of 22 that have no magnetic order. Its competing phases and elements may have used any of our builds. Put on one zero, their energies agreed within 0.13 meV per atom in nine of ten, but about one magnetic run in fifty ended in another state."}, "notes": ["The moments are spins alone, and a site's is that within a sphere whose radius is about 0.4 of its atom's shortest bond.", "The values with spin–orbit coupling rest on a further run, with no atom moved and the spins started along c. All the others leave it out.", "Plain r²SCAN's moments in the antiferromagnetic metals that we tested were about right where the measured ones are large, but 1 to 2 μB too high where those are about 2 μB or less. Plain r²SCAN also gives moments, small or large, to many metals that have no magnetic order."], "caution": "Some of these results are doubtful; see the notes after them.", "structure": {"cell": {"a": 7.326, "c": 13.553}, "sites": [["Mn", "6c", 0, 0, 0.2478], ["Pd", "18f", 0.0487, 0.2388, 0.4167], ["Pt", "18f", 0.0508, 0.2413, 0.9169]], "relaxed_in": "r²SCAN", "starting_structure": "a calculated one from the Alexandria database"}, "values": {"magnetic_order": "antiferromagnetic", "kind_of_order_is_decided_in_this_method": true, "net_moment_μB_per_formula_unit": 0.0, "site_moments_μB": {"Mn": [4.13, -4.13], "Pd": [0.03, -0.03], "Pt": [0.05, -0.05, 0.01, -0.01]}, "with_spin_orbit": {"sizes_of_spin_moments_μB": {"Mn": 4.12}}, "without_it_on_the_same_k_points": {"sizes_of_spin_moments_μB": {"Mn": 4.13}}, "list_of_orders": [{"order": "the ground state's order (spins opposed in 2/3 of the Mn–Mn pairs at 4.77 Å and 2/3 at 4.82 Å)", "energy_meV_per_magnetic_atom": -29}, {"order": "spins opposed in all of the Mn–Mn pairs at 4.77 Å and all at 4.82 Å", "energy_meV_per_magnetic_atom": -28}, {"order": "spins opposed in 2/3 of the Mn–Mn pairs at 4.77 Å and 1/3 at 4.82 Å", "energy_meV_per_magnetic_atom": -26}, {"order": "spins opposed in 1/3 of the Mn–Mn pairs at 4.77 Å and 2/3 at 4.82 Å", "energy_meV_per_magnetic_atom": -23}, {"order": "parallel spins", "energy_meV_per_magnetic_atom": 0}]}, "ground_state": {"method": "r²SCAN", "program": "dft", "energy_above_hull_meV_per_atom": 35}, "notes_on_the_results": {"notes": ["By their coarse meshes of k-points, the list's energies can be several meV off.", "Spins are opposed in 2/3 of the Mn–Mn pairs at 4.77 Å and in 2/3 at 4.82 Å. The spins form alternating (110) layers, 3.7 Å apart.", "This is the lowest state found from eight collinear starts. The list's distances and energies, per Mn, are from rougher runs with fewer k-points, on the structure relaxed from parallel spins. With the two compared states relaxed and with the full k-points, this state lies 29 meV per Mn below parallel spins. The list leaves out further states, from −20 up."]}}